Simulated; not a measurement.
{"formula": "Ge4SeS3", "space_group": "P-1", "property": "point defect", "of": {"defect": "Nd on Ge's site", "site": ["Ge", "2i", 0.3783, 0.2492, 0.8776]}, "method": {"name": "HSE06 supercell at one k-point, with the atoms relaxed from where r²SCAN+rVV10 left them after a search in PBEsol, and corrected for its size, with r²SCAN+rVV10's changes of energy in a larger supercell of 144 atoms, with the 4f electrons of Nd held in the core, as many as Nd³⁺ has", "program": "VASP 6.6.1, with our DFT code for the band gap and the permittivities, and pydefect 0.10.1 for the correction", "known_error": "This sort of defect wasn't checked systematically, but donors' levels deeper than 0.1 eV were 0.3 eV from measured ones on average, and anion vacancies' 0.5 eV; any level at which the 4f shell of Nd gains or loses an electron is missing, and so is any charge that needs one; those tests had no larger supercell and no relaxation in the hybrid."}, "notes": ["The 4f electrons of Nd are held in the core, so any band edge, level or trapping that they would bring is left out.", "A DX centre isn't ruled out, since the search has missed that deep state of charge −1 in other such donors. Only the nearest neighbours are listed, so longer bonds may be left out. An element's sites are numbered in the order in which the structure lists them.", "A shallow level's depth isn't the hybrid's own, since the model takes its mass and permittivity from the study in r²SCAN.", "The remaining notes are on the crystal's structure and ground state.", "The gap in r²SCAN+rVV10 is typically 20 to 30% too narrow, by our tests."], "caution": "Some of these results are doubtful; see the notes after them.", "values": {"host_band_gap_eV": 1.64, "stable_charges": [1, 0], "further_charges_may_be_stable": true, "transition_levels": [{"charges": "+1/0", "above_valence_band_eV": 1.63, "below_conduction_band_eV": 0.01, "kind": "shallow donor"}]}, "structure": {"cell": {"a": 5.772, "b": 5.772, "c": 11.264, "alpha": 101.97, "beta": 101.65, "gamma": 101.43}, "sites": [["Ge", "2i", 0.114, 0.2517, 0.117], ["Ge", "2i", 0.2436, 0.624, 0.6295], ["Ge", "2i", 0.2426, 0.8628, 0.3712], ["Ge", "2i", 0.3783, 0.2492, 0.8776], ["Se", "2i", 0.2989, 0.2984, 0.3498], ["S", "2i", 0.194, 0.2135, 0.6569], ["S", "2i", 0.2077, 0.6945, 0.1495], ["S", "2i", 0.2967, 0.8087, 0.8512]], "relaxed_in": "r²SCAN+rVV10", "starting_structure": "an ordered model of a disordered alloy, made by putting other elements into a structure from the Materials Project or the Crystallography Open Database and relaxing it with the learned potential PET-OMat"}, "ground_state": {"method": "r²SCAN+rVV10", "program": "our DFT code", "energy_above_hull_meV_per_atom": 27, "magnetic_order": "none"}, "notes_on_the_results": {"notes": ["Charges from +1 to −1 were calculated, in a supercell of 64 atoms whose images lie 11.5 Å apart. There, at one mean-value k-point, away from Γ, VASP relaxed 27 defect structures with PBEsol, and then, with r²SCAN+rVV10, the best at each charge that the defect held. A relaxation stops, often at its first step in the second functional, once it is predicted to gain under 4 meV more in the first or 8 meV in the second, and that gain is counted. One that runs out of steps may have up to 50 meV left. The size correction (after Kumagai and Oba) uses a static permittivity of 17 to 21 by axis. Each of three sites of Ge had its own search through the charges. The numbers here are for the site Ge4, on which the defect costs least in r²SCAN+rVV10, to within 0.05 eV, at a charge of +1. Of the four sites that Ge has, only three were calculated.", "VASP then relaxed the perfect cell and two of the defect's structures in HSE06, on the same lattice but without dispersion forces. The perfect cell's atoms moved by up to 0.02 Å, which gained 0.02 eV, and the defect's structures were given the same moves beforehand. The valence-band top is the perfect cell's highest level, moved by r²SCAN's step from its k-point to the true top. The gap of 1.64 eV is HSE06's by our DFT code on r²SCAN's structure, plus the 0.01 eV by which relaxing widened it at the cell's k-point.", "With r²SCAN+rVV10, VASP also relaxed the states that are stable or nearly so in a larger supercell, of 144 atoms whose images lie 15.3 Å apart, and corrected them likewise. That changed their energies by −0.06 eV at +1. HSE06 wasn't run in that cell, and its energies at those charges are given the same changes.", "As the Fermi level rises through the gap, the defect's charge goes from +1 to 0. (+1/0) is shallow: no deeper state of its electron was found, and a hydrogen-like model with a calculated band mass of 0.31 free-electron masses binds it by roughly 0.012 eV. No negative state was found to be stable in the gap.", "Counting from the valence-band top, the study from r²SCAN+rVV10's energies, in HSE06's gap of 1.63 eV on r²SCAN's structure, has (+1/0) shallow, about 0.012 eV from the conduction-band bottom by a hydrogen-like model.", "At a charge of +1, it has 7 S at 2.81 to 3.36 Å and 2 Ge at 3.12 Å, where Ge had 3 S at 2.43 Å, and lies 0.6 Å off the site.", "In HSE06 some of the charge is in a band at a charge of 0, so that state is left out.", "The defect's own relaxation in HSE06 gained 0.03 eV at +1.", "The levels on the other sites are only for information, and are from r²SCAN+rVV10's energies in the first supercell, counted from HSE06's valence-band top. On Ge1 it costs 0.03 eV more in mid-gap, and has (+1/0) shallow, about 0.012 eV from the conduction-band bottom by a hydrogen-like model. On Ge3 it costs 0.08 eV more in mid-gap, and has (+1/0) shallow, about 0.012 eV from the conduction-band bottom by a hydrogen-like model.", "These further numbers aren't settled. A state at a charge of 0 isn't counted, since some of the charge is in a band. If it is counted, then by HSE06's own states, at +1 and 0, (+1/0) lies 0.05 eV below the conduction-band bottom. The energy of so spread an electron depends on the cell. At its one k-point, the perfect crystal's lowest empty level lies 0.12 eV above the conduction-band bottom, and the electron gains up to 0.09 eV by exchange with itself."]}, "run_times": {"this_property": ["Our DFT code, r²SCAN single point, 2 runs (16 atoms): 17 s (32 k-points) and 72 s (120 k-points) on 4 vCPUs (Intel Xeon).", "Our DFT code, r²SCAN single point with band energies (16 atoms, 32 k-points, bands at 139 k-points): 3 s on one H100 GPU.", "Our DFT code, r²SCAN single point with band energies, 3 runs (16 atoms): from 23 s (32 k-points, bands at 15 k-points) to 30 s (64 k-points, bands at 4 k-points) on 4 vCPUs (Intel Xeon), summing to 81 s.", "Our DFT code, HSE06 single point with band energies (16 atoms, 60 k-points, bands at 6 k-points): 4.5 min on 32 vCPUs (AMD EPYC).", "Our DFT code, r²SCAN DFPT Γ-point phonons, permittivity and Born charges with their ground state (16 atoms, 84 k-points, further k-points of its own for the field's response): 2.9 min on 16 vCPUs (AMD EPYC).", "pydefect, finite-size charge corrections, 26 runs: 2 to 3 s each on 4 vCPUs, summing to 53 s.", "Its runs, timed or not, include those on the perfect crystal, and the semilocal search for the defect's structures."]}}